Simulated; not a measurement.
{"material": "Nb₃Pt on c-BN(110)", "family": "contacts to nitride semiconductors", "design": {"semiconductor": "c-BN", "face": "(110)", "contact": "Nb3Pt"}, "name": "Nb₃Pt on c-BN(110)", "semiconductor": "c-BN", "semiconductor_face": "(110)", "contact": "Nb3Pt", "contact_structure": "relaxed from COD 1538015", "contact_space_group": "Pm-3n", "spin": "none, so any magnetic order is left out", "terminating_element": null, "segregated_element": null, "method": "Periodic cells of alternating semiconductor and contact, each with two interfaces and its own orientation of the contact, which takes the strain. The learned potential PET-MAD chose each cell's endings and arrangement. Our DFT code then relaxed all but the semiconductor's middle in r²SCAN (PAW, 480 eV). A barrier joins r²SCAN's Fermi level to the bulk's HSE06 band edges through the electrostatic potential in that middle, with spin–orbit coupling in the valence edge. It and the interface energy are means of the cell's two interfaces. The interface energy is against the bulk semiconductor and the strained contact, whose strain energy is the learned potential's, at the chemical potentials given, which are in the middle of any range that is left free, and against the pure element for any added atoms. That with no reservoir has each cell at the potentials that favour it least, of those that the two crystals allow. A relaxation has settled once its forces are under 0.12 eV/Å and the next step promises under 0.03 eV, or once they are under 0.35 eV/Å and two steps have gained under 0.03 eV.", "check_against_measurements": {"summary": "This method failed its comparison with measurements on such contacts. Against published electron barriers of 13 contacts on GaN and AlN, it was 1.16 eV off (root mean square), though studies of n-type and p-type layers differ by more than that among themselves. Within one study, the difference between two contacts was 1.00 eV off, which is worse than the 0.42 eV of predicting none. AlGaN₂, BN, most compounds and interface energies are unchecked. That comparison came before the search was made to favour stoichiometric faces, and a rerun of most of its cases was still worse than predicting none. The calculated gaps of GaN and AlN are 3.15 and 5.61 eV, against a measured 3.43 (Liu et al., MRS Proceedings) and 6.02 (Physical Review B 82, 075208, 2010). So these values are this method's, and aren't known to be a real contact's.", "properties": {}}, "notes": ["with one cell, the barrier is that of the arrangement found, and another search could give a different one", "every interface is clean and at 0 K; the search lets the outer 3 to 4 Å of each crystal mix, which for a reactive metal can take up most or all of the contact, as that may be only 11 Å thick", "the search is short and can miss the lowest arrangement, and the barriers have no image lowering or band bending", "the k-mesh is shifted to leave out the zone's centre, so states at a band's very edge aren't sampled; a negative barrier means that the Fermi level lies in the band, and its size is rough", "VASP supplied the band edges' small steps from the k-mesh to the true extrema, and the spin–orbit shift", "in choosing the cells, any more or less N than a stoichiometric face has was priced at whichever end of the semiconductor's range of chemical potentials favours it least"], "electron_barrier_eV": 2.96, "hole_barrier_eV": 2.82, "hse06_band_gap_eV": 5.78, "interface_energy_J_per_m2": 3.72, "interface_energy_with_no_reservoir_J_per_m2": 3.85, "values_are": "means over the cells", "cells_without_a_result": 0, "barrier_standard_error_eV": 0.27, "barrier_standard_error_is": "from the 0.27 eV by which such a contact's cells usually scatter", "chemical_potentials_against_the_elements_eV": {"B": -1.32, "N": -1.32, "Nb": -0.3, "Pt": -0.91}, "cells": [{"contact_face": "(110)", "contact_strains_percent": [-1.2, -1.2], "area_angstrom2": 36.9, "formula": "B60N60Nb20Pt6", "electron_barrier_eV": 2.96, "hole_barrier_eV": 2.82, "interface_energy_J_per_m2": 3.72, "k_mesh": [6, 4, 1], "largest_force_eV_per_angstrom": 0.311, "relaxation_settled": true, "thickest_mixed_layer_angstrom": 0.0, "contact_atoms": 26, "contact_atoms_over_3.6_angstrom_from_the_semiconductors": 14, "structure_from_the_learned_potential": {"lattice_angstrom": [[5.11, 0.0, 0.0], [0.0, 7.227, 0.0], [-0.008, -3.602, 31.694]], "species": ["Nb", "Nb", "Pt", "Pt", "Nb", "Nb", "Nb", "Nb", "N", "N", "N", "N", "B", "B", "B", "B", "N", "B", "B", "N", "B", "B", "N", "N", "N", "B", "N", "N", "N", "B", "B", "B", "B", "B", "N", "B", "B", "N", "N", "N", "N", "N", "B", "B", "B", "N", "N", "B", "N", "N", "N", "N", "B", "B", "B", "B", "N", "N", "N", "N", "B", "B", "B", "B", "N", "N", "N", "N", "B", "B", "B", "B", "N", "N", "N", "N", "B", "B", "B", "B", "N", "N", "N", "N", "B", "B", "B", "B", "N", "N", "N", "N", "B", "B", "B", "B", "N", "N", "N", "B", "B", "N", "B", "B", "B", "B", "B", "N", "N", "B", "N", "N", "N", "N", "B", "B", "N", "B", "B", "N", "B", "B", "B", "B", "N", "N", "N", "N", "Nb", "Nb", "Nb", "Nb", "Pt", "Pt", "Nb", "Nb", "Nb", "Nb", "Nb", "Nb", "Pt", "Pt", "Nb", "Nb", "Nb", "Nb"], "cartesian_positions_angstrom": [[3.841, 0.041, -13.746], [1.286, 1.987, -13.68], [1.285, 6.264, -12.839], [3.838, 2.932, -12.833], [3.844, 5.555, -11.614], [1.284, 3.676, -11.55], [2.553, 0.94, -11.243], [0.012, 0.947, -11.246], [2.564, 6.318, -9.619], [5.09, 6.322, -9.616], [2.534, 2.656, -9.606], [0.031, 2.652, -9.604], [1.27, 5.514, -9.571], [3.836, 1.871, -9.497], [1.283, 1.827, -9.442], [3.829, 5.512, -9.395], [1.276, 4.514, -8.358], [2.545, 3.604, -8.335], [0.007, 3.606, -8.34], [3.831, 4.488, -8.307], [2.568, 0.004, -8.278], [5.101, 0.005, -8.275], [3.833, 0.903, -8.269], [1.278, 0.862, -8.257], [2.549, 2.718, -7.027], [1.279, 5.42, -7.023], [5.111, 2.718, -7.034], [2.561, 6.314, -7.027], [5.103, 6.312, -7.026], [3.83, 1.812, -6.991], [3.832, 5.41, -6.993], [1.277, 1.804, -6.992], [2.549, 3.62, -5.74], [-0.0, 3.609, -5.739], [1.27, 4.519, -5.754], [2.554, 0.002, -5.734], [5.11, 0.001, -5.734], [3.832, 0.901, -5.738], [3.832, 4.513, -5.743], [1.276, 0.905, -5.734], [2.55, 6.32, -4.473], [5.109, 6.326, -4.472], [1.272, 5.424, -4.466], [3.834, 5.425, -4.464], [3.833, 1.808, -4.462], [2.554, 2.71, -4.475], [5.109, 2.709, -4.469], [1.277, 1.81, -4.456], [3.832, 4.517, -3.194], [3.832, 0.903, -3.194], [1.278, 4.517, -3.194], [1.278, 0.903, -3.194], [0.0, 0.0, -3.194], [0.0, 3.613, -3.194], [2.555, 0.0, -3.194], [2.555, 3.613, -3.194], [0.0, 6.323, -1.916], [0.0, 2.71, -1.916], [2.555, 6.323, -1.916], [2.555, 2.71, -1.916], [1.278, 1.807, -1.916], [1.278, 5.42, -1.916], [3.832, 1.807, -1.916], [3.832, 5.42, -1.916], [1.278, 0.903, -0.639], [1.278, 4.517, -0.639], [3.832, 0.903, -0.639], [3.832, 4.517, -0.639], [2.555, 3.613, -0.639], [2.555, 7.227, -0.639], [5.11, 3.613, -0.639], [5.11, 7.227, -0.639], [2.555, 2.71, 0.639], [2.555, 6.323, 0.639], [0.0, 2.71, 0.639], [0.0, 6.323, 0.639], [3.832, 5.42, 0.639], [3.832, 1.807, 0.639], [1.278, 5.42, 0.639], [1.278, 1.807, 0.639], [3.832, 4.517, 1.916], [3.832, 0.903, 1.916], [1.278, 4.517, 1.916], [1.278, 0.903, 1.916], [0.0, 0.0, 1.916], [0.0, 3.613, 1.916], [2.555, 0.0, 1.916], [2.555, 3.613, 1.916], [0.0, 6.323, 3.194], [0.0, 2.71, 3.194], [2.555, 6.323, 3.194], [2.555, 2.71, 3.194], [1.278, 1.807, 3.194], [1.278, 5.42, 3.194], [3.832, 1.807, 3.194], [3.832, 5.42, 3.194], [3.835, 0.9, 4.461], [1.277, 0.9, 4.471], [1.282, 4.512, 4.474], [-0.0, -0.004, 4.46], [2.559, -0.002, 4.461], [3.831, 4.516, 4.484], [5.109, 3.615, 4.468], [2.56, 3.611, 4.468], [3.838, 1.81, 5.712], [1.283, 1.813, 5.729], [1.281, 5.415, 5.727], [2.552, 6.319, 5.756], [5.113, 2.718, 5.756], [3.835, 5.428, 5.748], [0.007, 6.318, 5.754], [2.561, 2.713, 5.752], [3.838, 0.875, 6.979], [1.282, 0.911, 7.004], [2.55, 0.006, 7.012], [0.016, 0.006, 7.008], [1.28, 4.498, 7.042], [5.107, 3.613, 7.062], [2.566, 3.615, 7.051], [3.836, 4.518, 7.073], [1.285, 5.519, 8.132], [3.837, 1.836, 8.168], [1.283, 1.888, 8.223], [3.841, 5.513, 8.298], [5.085, 2.667, 8.332], [2.589, 2.671, 8.325], [2.551, 6.326, 8.356], [0.02, 6.329, 8.352], [2.569, 0.959, 9.971], [5.109, 0.959, 9.972], [3.836, 3.695, 10.285], [1.282, 5.568, 10.345], [1.278, 2.943, 11.56], [3.835, 6.276, 11.568], [3.834, 1.998, 12.412], [1.283, 0.049, 12.482], [5.115, 4.609, 13.343], [2.559, 4.602, 13.344], [3.832, 0.117, 14.26], [1.278, 1.91, 14.299], [3.834, 2.805, 15.211], [1.28, 6.422, 15.21], [3.83, 5.523, 16.121], [1.276, 3.727, 16.165], [5.113, 0.99, 17.082], [2.558, 0.994, 17.084]]}, "structure_relaxed_in_r2scan": {"lattice_angstrom": [[5.11, 0.0, 0.0], [0.0, 7.227, 0.0], [0.006, -3.584, 31.691]], "species": ["Nb", "Nb", "Pt", "Pt", "Nb", "Nb", "Nb", "Nb", "N", "N", "N", "N", "B", "B", "B", "B", "N", "B", "B", "N", "B", "B", "N", "N", "N", "B", "N", "N", "N", "B", "B", "B", "B", "B", "N", "B", "B", "N", "N", "N", "N", "N", "B", "B", "B", "N", "N", "B", "N", "N", "N", "N", "B", "B", "B", "B", "N", "N", "N", "N", "B", "B", "B", "B", "N", "N", "N", "N", "B", "B", "B", "B", "N", "N", "N", "N", "B", "B", "B", "B", "N", "N", "N", "N", "B", "B", "B", "B", "N", "N", "N", "N", "B", "B", "B", "B", "N", "N", "N", "B", "B", "N", "B", "B", "B", "B", "B", "N", "N", "B", "N", "N", "N", "N", "B", "B", "N", "B", "B", "N", "B", "B", "B", "B", "N", "N", "N", "N", "Nb", "Nb", "Nb", "Nb", "Pt", "Pt", "Nb", "Nb", "Nb", "Nb", "Nb", "Nb", "Pt", "Pt", "Nb", "Nb", "Nb", "Nb"], "cartesian_positions_angstrom": [[3.834, -0.007, -13.724], [1.279, 1.927, -13.656], [1.281, 6.275, -12.901], [3.837, 2.82, -12.869], [3.835, 5.544, -11.622], [1.28, 3.669, -11.579], [2.552, 0.908, -11.211], [0.01, 0.906, -11.21], [2.568, 6.333, -9.622], [5.105, 6.331, -9.622], [2.531, 2.663, -9.614], [0.029, 2.664, -9.616], [1.282, 5.465, -9.645], [3.835, 1.889, -9.481], [1.279, 1.838, -9.438], [3.836, 5.522, -9.412], [1.281, 4.515, -8.34], [2.542, 3.618, -8.347], [0.02, 3.618, -8.346], [3.836, 4.498, -8.311], [2.562, 0.004, -8.303], [5.109, 0.005, -8.305], [3.835, 0.905, -8.274], [1.281, 0.877, -8.248], [2.558, 2.711, -7.032], [1.281, 5.405, -7.044], [5.116, 2.707, -7.032], [2.558, 6.309, -7.022], [5.114, 6.309, -7.024], [3.836, 1.81, -7.013], [3.836, 5.411, -7.006], [1.284, 1.807, -7.005], [2.549, 3.612, -5.755], [-0.001, 3.608, -5.756], [1.271, 4.514, -5.757], [2.554, -0.003, -5.743], [5.111, 0.0, -5.745], [3.831, 0.897, -5.744], [3.83, 4.511, -5.746], [1.279, 0.904, -5.735], [2.546, 6.321, -4.466], [5.107, 6.323, -4.469], [1.271, 5.413, -4.479], [3.827, 5.419, -4.473], [3.832, 1.801, -4.475], [2.557, 2.707, -4.468], [5.109, 2.706, -4.468], [1.278, 1.807, -4.464], [3.832, 4.517, -3.194], [3.832, 0.903, -3.194], [1.278, 4.517, -3.194], [1.278, 0.903, -3.194], [0.0, 0.0, -3.194], [0.0, 3.613, -3.194], [2.555, 0.0, -3.194], [2.555, 3.613, -3.194], [0.0, 6.323, -1.916], [0.0, 2.71, -1.916], [2.555, 6.323, -1.916], [2.555, 2.71, -1.916], [1.278, 1.807, -1.916], [1.278, 5.42, -1.916], [3.832, 1.807, -1.916], [3.832, 5.42, -1.916], [1.278, 0.903, -0.639], [1.278, 4.517, -0.639], [3.832, 0.903, -0.639], [3.832, 4.517, -0.639], [2.555, 3.613, -0.639], [2.555, 7.227, -0.639], [5.11, 3.613, -0.639], [5.11, 7.227, -0.639], [2.555, 2.71, 0.639], [2.555, 6.323, 0.639], [0.0, 2.71, 0.639], [0.0, 6.323, 0.639], [3.832, 5.42, 0.639], [3.832, 1.807, 0.639], [1.278, 5.42, 0.639], [1.278, 1.807, 0.639], [3.832, 4.517, 1.916], [3.832, 0.903, 1.916], [1.278, 4.517, 1.916], [1.278, 0.903, 1.916], [0.0, 0.0, 1.916], [0.0, 3.613, 1.916], [2.555, 0.0, 1.916], [2.555, 3.613, 1.916], [0.0, 6.323, 3.194], [0.0, 2.71, 3.194], [2.555, 6.323, 3.194], [2.555, 2.71, 3.194], [1.278, 1.807, 3.194], [1.278, 5.42, 3.194], [3.832, 1.807, 3.194], [3.832, 5.42, 3.194], [3.836, 0.899, 4.458], [1.281, 0.91, 4.466], [1.282, 4.515, 4.466], [0.007, 0.002, 4.47], [2.555, 0.001, 4.47], [3.835, 4.524, 4.476], [5.109, 3.617, 4.476], [2.563, 3.616, 4.476], [3.838, 1.81, 5.724], [1.282, 1.819, 5.742], [1.284, 5.41, 5.734], [2.552, 6.319, 5.755], [5.112, 2.721, 5.752], [3.84, 5.425, 5.765], [0.016, 6.32, 5.754], [2.563, 2.72, 5.751], [3.838, 0.889, 6.976], [1.284, 0.917, 7.003], [2.556, 0.017, 7.036], [0.011, 0.018, 7.035], [1.283, 4.51, 7.046], [5.101, 3.626, 7.071], [2.574, 3.626, 7.07], [3.837, 4.527, 7.062], [1.284, 5.542, 8.142], [3.841, 1.848, 8.168], [1.285, 1.901, 8.209], [3.838, 5.484, 8.368], [5.091, 2.675, 8.343], [2.59, 2.674, 8.341], [2.552, 6.351, 8.354], [0.014, 6.35, 8.353], [2.569, 0.927, 9.941], [5.112, 0.928, 9.941], [3.841, 3.689, 10.308], [1.285, 5.565, 10.354], [1.287, 2.846, 11.598], [3.841, 6.299, 11.631], [3.84, 1.954, 12.382], [1.284, 0.018, 12.454], [5.118, 4.573, 13.328], [2.562, 4.579, 13.328], [3.844, 0.114, 14.314], [1.288, 1.863, 14.325], [3.842, 2.779, 15.223], [1.287, 6.393, 15.199], [3.844, 5.479, 16.097], [1.289, 3.728, 16.107], [5.118, 0.968, 17.094], [2.563, 0.963, 17.096]]}}], "notes_on_the_results": {"notes": ["the search could add or remove atoms at the chemical potentials given, as if from a reservoir, and the interface energy includes what that gained; had the two crystals been their only source, with pure elements left over, the same cells would give 3.85 J/m², or less if those elements reacted in turn"]}, "run_times": ["structure search with the learned potential PET-MAD, 2 runs (146 to 222 atoms): 636 to 941 s each on 16 vCPUs (Intel Xeon).", "r²SCAN relaxation in our DFT code (146 atoms): 169 s on 16 vCPUs (AMD EPYC).", "r²SCAN single point in our DFT code (146 atoms): 480 s on 16 vCPUs (Intel Xeon)."]}